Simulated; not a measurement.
{"title": "Cd dissolved in Zr", "series": ["Cd in elemental metals, on the host's site", "Guests in Zr, on the host's site"], "method": "Plane-wave PAW DFT in our DFT code, in a neutral periodic cell of the ideal crystal, of fixed size, at 0 K, with no zero-point energy or spin–orbit coupling. The learned potential PET-MAD-S 1.6 proposed starting structures, and gives none of the values. r²SCAN relaxed them with quicker settings: a 2×2×2 k-mesh, a smearing of 0.2 eV, coarser grids, larger cores for a host's late metals, and plane waves that fade out around 390 eV. r²SCAN's energies are single points at those structures, on a 5×5×4 mesh (interpolated from a coarser one) with that cutoff at 390 eV and a search for lower electronic and magnetic states, and are extrapolated from a smearing of 0.1 eV to none. PBEsol, RPBE and optB86b-vdW gave single points on the coarse mesh, with spin only where r²SCAN has moments and with those structures stretched to each one's own lattice, and take r²SCAN's correction for the mesh.", "definitions": "A solution energy is that of putting one guest atom in the crystal, and is positive where that costs energy. The guest comes from hexagonal close-packed Cd. A removed host atom joins the host. A relaxation volume is by how much the defect would swell the crystal at a fixed shape (which the bulk modulus also assumes), from the cell's pressure. The strain energy is roughly what that swelling would take off the solution energy, and hasn't been taken off. A route's highest saddle includes the making of any vacancy, and so is its activation energy in equilibrium, along its easiest direction. Routes and sites that aren't listed aren't compared, and may be lower.", "known_errors": "These solution energies haven't been checked against measurements. In metals, solutes' activation energies by vacancies were on average 6% off the measured ones, and their differences 74%. That misses our mark for the differences. In tests, a final mesh 1.6 times as dense moved 9 solution energies by 0.03 eV on average (0.9% of their size, and 0.06 eV at most). Cells of twice the size moved 15 solution energies by 0.05 eV on average (1.4% of their size, and 0.19 eV at most). VASP in our DFT code's place moved 9 solution energies by 0.01 eV on average (0.3% of their size, and 0.03 eV at most).", "host": {"name": "Zr", "structure": "hexagonal close-packed", "space_group": "P6_3/mmc (194)", "r²SCAN lattice constants, Å": [3.245, 3.245, 5.155], "r²SCAN bulk modulus, GPa": 95, "supercell": "96 sites, at least 12.98 Å from their images"}, "sites": {"on the Zr site": {"solution energy, eV": {"r²SCAN": -0.16, "PBEsol": -0.22, "RPBE": -0.07, "optB86b-vdW": -0.19}, "agreement": "r²SCAN, PBEsol, RPBE and optB86b-vdW put it from -0.22 to -0.07 eV, a spread of 94% of r²SCAN's value.", "in r²SCAN": {"guest's nearest atoms' distances, Å": {"Zr": [3.17, 3.17, 3.17, 3.17, 3.17, 3.17, 3.22, 3.22, 3.22, 3.22, 3.22, 3.23]}, "guest's moment, μB": 0.0, "relaxation volume, Å³": -4.3, "those distances in the perfect crystal, Å": {"Zr": [3.19, 3.19, 3.19, 3.19, 3.19, 3.19, 3.24, 3.24, 3.24, 3.24, 3.24, 3.24]}, "guest's distance from the site, Å": 0.0, "largest move of a host atom, Å": 0.06, "strain energy of the fixed cell, eV": 0.0, "atoms around the guest (x y z from it, Å)": "Zr -1.61 -0.93 2.56; Zr 0.01 1.86 2.56; Zr 0.01 1.86 -2.57; Zr -1.61 -0.93 -2.57; Zr 1.62 -0.93 2.56; Zr 1.62 -0.94 -2.56; Zr -1.58 -2.81 0.00; Zr 3.22 0.04 0.00; Zr -1.64 2.77 0.00; Zr 1.64 2.77 0.00; Zr 1.58 -2.81 0.00; Zr -3.23 0.03 0.00"}}}, "compared": {"each route's highest saddle over the guest on its lowest site, eV": {"by vacancies": {"r²SCAN": 3.04, "PBEsol": 2.9, "RPBE": 2.73, "optB86b-vdW": 2.85}}}, "run_times": ["r²SCAN relaxation of the perfect supercell, in our DFT code (96 atoms): 91 s on 16 vCPUs (AMD EPYC).", "r²SCAN single points at the full cutoff, on the fine mesh with a search for lower electronic states, and on the coarse mesh, in our DFT code (96 atoms): 557 s on 16 vCPUs (AMD EPYC).", "single points in PBEsol, RPBE, optB86b-vdW, in our DFT code (96 atoms): 147 s on 8 vCPUs (AMD EPYC).", "relaxations of a reference crystal or molecule in each functional, in our DFT code, 4 runs (2 atoms): 6 to 20 s each on 8 vCPUs (AMD EPYC, AMD EPYC 9755, Intel Xeon 6975P-C).", "a search for single sites' forms with the learned potential PET-MAD-S 1.6, which only proposes structures (96 atoms): 35 s on 4 vCPUs (Intel Xeon).", "r²SCAN relaxations of one site, in our DFT code (96 atoms): 250 s on 8 vCPUs (AMD EPYC 9755).", "r²SCAN single points at the full cutoff, on the fine mesh with a search for lower electronic states, and on the coarse mesh, in our DFT code (96 atoms): 36 s on one H100.", "single points in PBEsol, RPBE, optB86b-vdW, in our DFT code (96 atoms): 11 s on one H100."]}